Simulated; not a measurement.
{"formula": "Y2NiPt", "space_group": "Pmc2_1", "property": "relaxed structure and formation energy", "method": {"name": "r²SCAN", "program": "our DFT code", "known_error": "On alloys and other crystals with few anions or none in our tests, it missed measured formation enthalpies by 0.05 eV per atom and volumes by 1.5% on average. Its competing phases and elements may have used any of our builds. Put on one zero, their energies agreed within 0.13 meV per atom in nine of ten, but about one magnetic run in fifty ended in another state."}, "notes": ["A learned potential took the relaxation's first steps, and DFT finished it. No distortion of lower symmetry was looked for, except any that an order of spins or orbitals brings, so the crystal may be unstable against one.", "The values with spin–orbit coupling rest on a further run, with no atom moved. All the others leave it out. In our tests on six compounds, our DFT code and VASP differed by 0.01 eV per atom on average in the coupling's effect on the formation energy.", "The hull is built from a list of measured and predicted phases of these elements, in the same method. Most of those were relaxed by a learned potential and then loosely by DFT, which in a few left the potential's cell as it was.", "In our tests the cohesive energies of 22 transition metals missed by 0.4 eV per atom on average, and a compound carries its elements' errors in proportion.", "The states at the Fermi level are averaged over about 0.1 eV.", "A label such as Y1 counts that element's sites, in the structure's order.", "The formation energy is relative to hcp Y (ferromagnetic in r²SCAN, unlike the real metal; the moments lower that metal by about 40 meV per Y atom), ferromagnetic fcc Ni and fcc Pt."], "caution": "Some of these results are doubtful; see the notes after them.", "structure": {"cell": {"a": 4.292, "b": 5.501, "c": 7.177}, "sites": [["Y", "2a", 0, 0.1186, 0], ["Y", "2b", 0.5, 0.3837, 0.3605], ["Ni", "2a", 0, 0.3872, 0.6391], ["Pt", "2b", 0.5, 0.1191, 0.7178]], "relaxed_in": "r²SCAN", "before_relaxation": {"source": "a calculated one from the Open Quantum Materials Database", "space_group": "Pmc2_1", "cell": {"a": 4.354, "b": 5.528, "c": 7.119}, "sites": [["Y", "2a", 0, 0.119, 0], ["Y", "2b", 0.5, 0.3842, 0.3599], ["Ni", "2a", 0, 0.389, 0.6392], ["Pt", "2b", 0.5, 0.1171, 0.7182]]}}, "values": {"formation_energy_eV_per_atom": -0.868, "energy_above_hull_meV_per_atom": 0, "cohesive_energy_eV_per_atom": 5.51, "band_gap_eV": 0.0, "states_at_fermi_level_per_eV_per_atom": 0.67, "unenhanced_sommerfeld_coefficient_mJ_per_K2_per_mol_of_atoms": 1.57, "density_g_per_cm3": 8.46, "volume_Å3_per_atom": 21.18, "magnetic_order": "none", "formation_energy_with_spin_orbit_eV_per_atom": -0.857, "band_gap_with_spin_orbit_eV": 0.0, "states_at_fermi_level_with_spin_orbit_per_eV_per_atom": 0.64, "dimensions_of_bonding": 3, "is_polar": true, "nearest_neighbours_Å": {"Ni–Pt": 2.66, "Y–Ni": 2.9, "Y–Pt": 2.92}, "neighbours": {"Y1": "3 Ni (1 at 2.90, 1 at 2.96 and 1 at 2.98 Å), 4 Pt (2 at 2.95 and 2 at 2.96 Å) and 6 Y (2 at 3.62, 2 at 3.64 and 2 at 3.66 Å)", "Y2": "3 Pt (1 at 2.92 and 2 at 2.95 Å), 4 Ni (2 at 2.93 and 2 at 2.95 Å) and 6 Y (2 at 3.62, 2 at 3.64 and 2 at 3.66 Å)", "Ni": "2 Pt at 2.66 Å and 7 Y at 2.90 to 2.98 Å", "Pt": "2 Ni at 2.66 Å and 7 Y (1 at 2.92, 4 at 2.95 and 2 at 2.96 Å)"}, "shortest_distances_of_other_pairs_Å": {"Ni–Ni": 3.8, "Pt–Pt": 3.82}, "lowest_mixture_of_other_formulas": [{"formula": "Y4NiPt3", "space_group": "Pm", "share_of_atoms": 0.667, "formation_energy_eV_per_atom": -1.107, "structure_is_from": "OQMD"}, {"formula": "YNi", "space_group": "Pnma", "share_of_atoms": 0.333, "formation_energy_eV_per_atom": -0.374, "structure_is_from": "the Materials Project"}], "energy_above_that_mixture_meV_per_atom": -6}, "notes_on_the_results": {"notes": ["Another structure of this formula, one from Alexandria in space group P2_1/m, lies 4 meV per atom above the crystal, which counts as a tie, and has nearly the same volume.", "No lower state came from starting with parallel or opposed spins."]}, "run_times": {"relaxation_and_ground_state": ["The learned potential PET-OMat, first guess at the structure, which DFT may not use (8 atoms): 11 s on 4 vCPUs (AMD EPYC).", "Our DFT code, r²SCAN single point, 10 runs (8 atoms): from 19 s (200 k-points, light settings) to 78 s (200 k-points, spin-polarised, light settings) on 4 vCPUs (Intel Xeon), summing to 7.7 min.", "Our DFT code, r²SCAN single point, 2 runs (16 atoms, 96 k-points, spin-polarised, light settings): 15 to 30 s each on 16 vCPUs.", "Our DFT code, r²SCAN relaxation (8 atoms, 224 k-points, 5 steps): 10 s on 16 vCPUs (AMD EPYC).", "Our DFT code, r²SCAN single point with band energies (8 atoms, 280 k-points, bands at 246 k-points): 11 s on 16 vCPUs (AMD EPYC).", "Our DFT code, r²SCAN single point with density of states (8 atoms, 120 k-points, 960-point k-mesh for the density of states): 53 s on 4 vCPUs (Intel Xeon).", "Our DFT code, r²SCAN+SOC single point with density of states (8 atoms, 120 k-points, 960-point k-mesh for the density of states): 23 s on 16 vCPUs (AMD EPYC).", "Together these used 59 vCPU-minutes."]}}